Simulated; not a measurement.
{"formula": "TaPtGa", "space_group": "F-43m", "property": "infrared spectrum", "method": {"name": "r²SCAN, from the harmonic vibrations at Γ and the Born charges", "program": "dft", "known_error": "In our tests of r²SCAN on 200 measured infrared and Raman lines of 41 crystals, half of the frequencies were within 1.6% and nine in ten within 7%, soft ones worst, but no intensity was compared with a measurement."}, "notes": ["By symmetry, the optical modes are 2T2, seen in both Raman and infrared spectra.", "The lines are at their harmonic, transverse frequencies. Stability away from Γ wasn't calculated. Intensities are areas, averaged over directions and for a mole of the formula as it's written. A relative one has the largest as 100. Only the main shares of the kinetic energy are given.", "The values leave out spin–orbit coupling.", "The remaining notes are on the crystal's structure and ground state.", "In an intermetallic compound, boride, carbide or silicide of a transition metal, the gap in r²SCAN can be too wide as well as too narrow.", "With spin–orbit coupling a gap in r²SCAN is usually too narrow, so it needn't be nearer the real one than the gap without."], "values": {"infrared_active_lines": 2, "strongest_line_cm-1": 201, "its_intensity_km_per_mol": 438, "total_intensity_km_per_mol": 636, "highest_polar_longitudinal_frequency_cm-1": 222, "lines": [{"frequency_cm-1": 173, "symmetry": "T2", "relative_intensity": 45, "raman_active": true, "kinetic_energy": "Ta 53%, Ga 35%"}, {"frequency_cm-1": 201, "symmetry": "T2", "relative_intensity": 100, "raman_active": true, "kinetic_energy": "Ga 49%, Pt 44%"}]}, "structure": {"cell": {"a": 6.018}, "sites": [["Ta", "4a", 0, 0, 0], ["Pt", "4c", 0.25, 0.25, 0.25], ["Ga", "4b", 0.5, 0.5, 0.5]], "relaxed_in": "r²SCAN", "starting_structure": "a calculated one from the Open Quantum Materials Database"}, "ground_state": {"method": "r²SCAN", "program": "dft", "energy_above_hull_meV_per_atom": 0, "magnetic_order": "none"}, "notes_on_the_results": {"notes": ["The Born charges, as means over directions and each element's atoms, are 3.87 for Ta, −4.86 for Pt and 0.99 for Ga. A flat surface's strongest phonon polariton, at which the permittivity is −1, lies at 220 cm⁻¹."]}, "run_times": {"this_property": ["r²SCAN DFPT Γ-point phonons, permittivity and Born charges with their ground state (3 atoms, 432 k-points, 1,024-point k-mesh for the density and further k-points of its own for the field's response): 24 s on 4 vCPUs (AMD EPYC)."]}}